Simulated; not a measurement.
{"formula": "MgZr3PdPt2In2", "space_group": "Amm2", "property": "electric field gradients and quadrupole couplings", "method": {"name": "r²SCAN", "program": "our DFT code", "known_error": "These runs use's own PAW data, which differ from the ground state's."}, "notes": ["The gradients are for atoms at rest. Vzz is the tensor's principal value of largest size. A coupling is the size of eQVzz/h, for the isotope's tabulated quadrupole moment Q (Stone, IAEA, INDC(NDS)-0833, 2021). A site's number counts its element's sites in the structure's order.", "Spin–orbit coupling is left out, which can move the gradients at and beside Pt and In. In our tests it moved some heavy elements' by next to nothing, and Bi's in Bi₂Se₃ by over half.", "We haven't compared a gradient at Pt with measurement, so the known error doesn't cover it."], "values": {"sites": {"Mg": {"Vzz_1e21_V_per_m2": -0.21, "asymmetry": 0.13, "isotope": "25Mg", "quadrupole_coupling_size_MHz": 0.99, "highest_NQR_line_MHz": 0.296}, "Zr1": {"Vzz_1e21_V_per_m2": 5.44, "asymmetry": 0.16, "isotope": "91Zr", "quadrupole_coupling_size_MHz": 23.2, "highest_NQR_line_MHz": 6.92}, "Zr2": {"Vzz_1e21_V_per_m2": 4.44, "asymmetry": 0.28, "isotope": "91Zr", "quadrupole_coupling_size_MHz": 18.9, "highest_NQR_line_MHz": 5.58}, "Pd": {"Vzz_1e21_V_per_m2": 6.33, "asymmetry": 0.17, "isotope": "105Pd", "quadrupole_coupling_size_MHz": 101, "highest_NQR_line_MHz": 30.1}, "Pt": {"Vzz_1e21_V_per_m2": 32.0, "asymmetry": 0.4, "Vzz_axis": "along a"}, "In": {"Vzz_1e21_V_per_m2": 6.67, "asymmetry": 0.6, "isotope": "115In", "quadrupole_coupling_size_MHz": 124, "highest_NQR_line_MHz": 20.1}}}, "structure": {"cell": {"a": 3.575, "b": 13.133, "c": 7.392}, "sites": [["Mg", "2a", 0, 0, 0], ["Zr", "2b", 0.5, 0, 0.3338], ["Zr", "4e", 0.5, 0.1997, 0.9545], ["Pd", "2b", 0.5, 0, 0.7464], ["Pt", "4d", 0, 0.1629, 0.2378], ["In", "4d", 0, 0.1329, 0.6154]], "relaxed_in": "r²SCAN", "starting_structure": "a calculated one from the Open Quantum Materials Database"}, "ground_state": {"method": "r²SCAN", "program": "our DFT code", "energy_above_hull_meV_per_atom": 21, "magnetic_order": "none"}, "notes_on_the_results": {"notes": ["By Löwdin's projections in our DFT code, Pt's d orbitals hold 8.93 electrons, and dxy + dx²−y² − (dxz + dyz)/2 − dz² is −0.02, with z along the axis of Vzz. These counts move charge from anions to cations, so they compare only between sites with like neighbours, and to about 0.03 electron. A positive imbalance makes Vzz more positive, but uneven p orbitals, which aren't counted, often outweigh it.", "The gradient at Pd and Pt is what is left of large parts that cancel. In our repeats of gradients over 0.3 × 10²¹ V/m² that passed our other checks, our DFT code's and VASP's sizes differed by over a quarter at 3 of 36 sites of Pd.", "At Mg, Zr1, Zr2, Pd and In, a coarser mesh of k-points may change the gradient by up to a quarter, or by 0.04 × 10²¹ V/m² where it is small."]}, "run_times": {"this_property": ["Our DFT code, r²SCAN single point with electric field gradients (9 atoms, 2,304 k-points): 2.1 min on 4 vCPUs (Intel Xeon).", "Our DFT code, r²SCAN single point with electric field gradients on a coarser k-mesh as a check (9 atoms, 1,120 k-points): 2.2 min on 4 vCPUs (Intel Xeon).", "Our DFT code, r²SCAN single point (9 atoms, 540 k-points): 57 s on 4 vCPUs (AMD EPYC).", "Together these used 21 vCPU-minutes."]}}